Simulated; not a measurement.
{"formula": "AgRhF6", "space_group": "P2_1/c", "property": "phonon spectrum", "method": {"name": "harmonic phonons by finite displacements in r²SCAN", "program": "The DFT code for the forces and phonopy 4.13 for the interpolation, with our own scripts for the force constants and sums", "known_error": "In our tests of r²SCAN on magnetic insulators, mostly with a U, the highest optical frequency at Γ, without any longitudinal shift, was typically 1% from the measured one and at worst 35% (17 crystals), and the entropy, which lacks the spins' part, up to 22% too low (4)."}, "notes": ["The force constants are from frozen waves at 8 distinct wavevectors, on a superlattice that is at least 9 Å across. The softest waves were calculated again with more k-points.", "The sums over the modes are given whether or not the crystal survives to each temperature, and leave out anharmonicity, thermal expansion and the spins' part.", "An instability between the calculated wavevectors could be missed, as could a weak one to a uniform strain.", "The Debye temperature is that of a Debye spectrum with the same mean frequency, and can lie far from the usual one, which rests on the sound waves.", "Wavevectors q are in the reciprocal axes of the conventional cell.", "The remaining notes are on the crystal's structure and ground state.", "r²SCAN can choose the wrong magnetic order, or give one to a crystal that really has none."], "caution": "Some of these results are doubtful; see the notes after them.", "structure": {"cell": {"a": 4.96, "b": 5.581, "c": 9.525, "beta": 122.36}, "sites": [["Ag", "2a", 0, 0, 0], ["Rh", "2d", 0.5, 0, 0.5], ["F", "4e", 0.1107, 0.1604, 0.4298], ["F", "4e", 0.274, 0.6981, 0.4236], ["F", "4e", 0.4373, 0.0515, 0.2895]], "relaxed_in": "r²SCAN", "starting_structure": "a calculated one from the Alexandria database"}, "values": {"has_imaginary_modes": false, "highest_frequency_cm-1": 634, "optical_frequencies_at_gamma_cm-1": [28, 31, 70, 75, 105, 108, 108, 115, 121, 147, 151, 154, 157, 165, 166, 189, 203, 220, 228, 237, 245, 253, 255, 256, 259, 266, 270, 278, 285, 346, 351, 367, 371, 479, 481, 507, 516, 547, 552, 555, 563, 584, 584, 608, 634], "frequencies_at_zone_boundary_cm-1": {"q = (0, 0, 1/2)": [17, 17, 20, 20, 68, 68, 81, 81, 97, 97, 125, 125, 149, 149, 160, 160, 166, 166, 195, 195, 224, 224, 241, 241, 253, 253, 259, 259, 267, 267, 282, 282, 349, 349, 369, 369, 480, 480, 510, 510, 551, 551, 560, 560, 583, 583, 622, 622], "q = (0, 1/2, 0)": [31, 31, 70, 70, 76, 76, 90, 90, 99, 99, 107, 107, 111, 111, 140, 140, 183, 183, 203, 203, 219, 219, 248, 248, 260, 260, 271, 271, 293, 293, 312, 312, 315, 315, 323, 323, 521, 521, 526, 526, 532, 532, 550, 550, 565, 565, 620, 620], "q = (1/2, 0, 1/2)": [43, 43, 65, 65, 74, 74, 88, 88, 95, 95, 105, 105, 106, 106, 153, 153, 195, 195, 199, 199, 226, 226, 236, 236, 252, 252, 262, 262, 295, 295, 315, 315, 315, 315, 333, 333, 517, 517, 525, 525, 535, 535, 555, 555, 564, 564, 621, 621], "q = (1/2, 1/2, 1/2)": [53, 53, 62, 62, 71, 71, 75, 75, 96, 96, 109, 109, 140, 140, 145, 145, 158, 158, 214, 214, 218, 218, 238, 238, 254, 254, 260, 260, 269, 269, 278, 278, 354, 354, 372, 372, 483, 483, 511, 511, 554, 554, 562, 562, 594, 594, 620, 620], "q = (1/2, 0, 0)": [56, 57, 60, 75, 75, 76, 80, 80, 87, 87, 105, 105, 106, 111, 151, 161, 192, 198, 199, 201, 228, 231, 235, 236, 249, 253, 255, 267, 290, 301, 311, 314, 315, 317, 333, 334, 516, 519, 524, 525, 534, 541, 556, 559, 560, 565, 607, 631], "q = (1/2, 1/2, 0)": [60, 60, 66, 66, 69, 69, 79, 79, 92, 92, 100, 100, 144, 144, 148, 148, 158, 158, 212, 212, 220, 220, 238, 238, 256, 256, 261, 261, 265, 265, 278, 278, 354, 354, 372, 372, 482, 482, 510, 510, 558, 558, 563, 563, 594, 594, 617, 617], "q = (0, 1/2, 1/2)": [63, 63, 65, 65, 74, 74, 77, 77, 91, 91, 102, 102, 123, 123, 140, 140, 188, 188, 202, 202, 219, 219, 252, 252, 259, 259, 267, 267, 293, 293, 313, 313, 315, 315, 323, 323, 522, 522, 526, 526, 532, 532, 548, 548, 566, 566, 620, 620]}, "dispersion_cm-1": {"(ζ, 0, 0)": {"ζ = 0": [0, 0, 0, 28, 31, 70, 75, 105, 108, 108, 115, 121, 147, 151, 154, 157, 165, 166, 189, 203, 220, 228, 237, 245, 253, 255, 256, 259, 266, 270, 278, 285, 346, 351, 367, 371, 479, 481, 507, 516, 547, 552, 555, 563, 584, 584, 608, 634], "ζ = 1/4*": [39, 44, 51, 52, 54, 65, 80, 87, 96, 104, 111, 113, 121, 126, 157, 160, 187, 187, 195, 199, 221, 224, 238, 244, 253, 255, 256, 263, 273, 278, 293, 294, 335, 339, 354, 355, 493, 496, 519, 522, 542, 545, 550, 565, 576, 577, 608, 632], "ζ = 1/2": [56, 57, 60, 75, 75, 76, 80, 80, 87, 87, 105, 105, 106, 111, 151, 161, 192, 198, 199, 201, 228, 231, 235, 236, 249, 253, 255, 267, 290, 301, 311, 314, 315, 317, 333, 334, 516, 519, 524, 525, 534, 541, 556, 559, 560, 565, 607, 631]}, "(0, ζ, 0)": {"ζ = 0": [0, 0, 0, 28, 31, 70, 75, 105, 108, 108, 115, 121, 147, 151, 154, 157, 165, 166, 189, 203, 220, 228, 237, 245, 253, 255, 256, 259, 266, 270, 278, 285, 346, 351, 367, 371, 479, 481, 507, 516, 547, 552, 555, 563, 584, 584, 608, 634], "ζ = 1/4*": [15, 38, 40, 51, 60, 60, 84, 102, 105, 106, 111, 112, 124, 129, 142, 150, 177, 181, 200, 205, 218, 224, 245, 248, 255, 257, 260, 261, 279, 283, 285, 289, 334, 339, 350, 354, 495, 498, 514, 524, 544, 546, 546, 562, 574, 576, 612, 630], "ζ = 1/2": [31, 31, 70, 70, 76, 76, 90, 90, 99, 99, 107, 107, 111, 111, 140, 140, 183, 183, 203, 203, 219, 219, 248, 248, 260, 260, 271, 271, 293, 293, 312, 312, 315, 315, 323, 323, 521, 521, 526, 526, 532, 532, 550, 550, 565, 565, 620, 620]}, "(0, 0, ζ)": {"ζ = 0": [0, 0, 0, 28, 31, 70, 75, 105, 108, 108, 115, 121, 147, 151, 154, 157, 165, 166, 189, 203, 220, 228, 237, 245, 253, 255, 256, 259, 266, 270, 278, 285, 346, 351, 367, 371, 479, 481, 507, 516, 547, 552, 555, 563, 584, 584, 608, 634], "ζ = 1/4*": [9, 11, 25, 28, 36, 72, 82, 94, 94, 110, 120, 123, 148, 150, 157, 160, 162, 168, 191, 200, 221, 226, 239, 244, 252, 254, 258, 259, 266, 269, 279, 284, 347, 350, 368, 370, 480, 481, 508, 514, 549, 552, 555, 563, 584, 584, 612, 631], "ζ = 1/2": [17, 17, 20, 20, 68, 68, 81, 81, 97, 97, 125, 125, 149, 149, 160, 160, 166, 166, 195, 195, 224, 224, 241, 241, 253, 253, 259, 259, 267, 267, 282, 282, 349, 349, 369, 369, 480, 480, 510, 510, 551, 551, 560, 560, 583, 583, 622, 622]}}, "density_of_states": {"bin_width_cm-1": 40, "percent_of_modes": [2, 11, 13, 7, 5, 9, 14, 5, 6, 2, 0, 0, 6, 10, 5, 4]}, "mean_frequency_cm-1": 278, "mean_frequency_by_element_cm-1": {"Ag": 126, "Rh": 273, "F": 304}, "debye_temperature_of_the_mean_frequency_K": 533, "widest_gap_cm-1": 107, "branch_groups": [{"branches": 36, "range_cm-1": [0, 372], "kinetic_energy_percent": {"F": 72, "Ag": 17, "Rh": 12}}, {"branches": 10, "range_cm-1": [479, 594], "kinetic_energy_percent": {"F": 87, "Rh": 12}}, {"branches": 2, "range_cm-1": [607, 634], "kinetic_energy_percent": {"F": 70, "Rh": 30}}], "zero_point_energy_meV_per_atom": 51.7, "vibrational_free_energy_meV_per_atom": {"50 K": 51, "100 K": 48, "200 K": 33, "298 K": 10, "600 K": -100, "1000 K": -303}, "vibrational_entropy_J_per_K_mol_atoms": {"50 K": 3.3, "100 K": 8.9, "200 K": 18.8, "298 K": 26.5, "600 K": 42.3, "1000 K": 54.6}, "isochoric_heat_capacity_J_per_K_mol_atoms": {"50 K": 5.4, "100 K": 11.0, "200 K": 17.7, "298 K": 20.8, "600 K": 23.7, "1000 K": 24.5}, "isochoric_specific_heat_at_298_K_J_per_g_K": 0.512, "mean_on_site_force_constant_N_per_m": {"Ag": 146, "Rh": 737, "F": 137}, "rms_displacement_along_one_axis_at_298_K_Å": null, "rms_displacement_along_one_axis_at_0_K_Å": null, "rms_displacement_by_axis_at_298_K_Å": null}, "ground_state": {"method": "r²SCAN", "program": "dft", "energy_above_hull_meV_per_atom": 0, "magnetic_order": "ferromagnetic"}, "notes_on_the_results": {"notes": ["With so small a gap the electrons are smeared by 0.15 eV, as a metal's are, which can put some of them across it.", "The band gap in r²SCAN is too small for Born charges, so the LO–TO splitting is left out near Γ, and the top of each band of modes may be too low. So may the highest frequency, and any gap between the bands may be too wide or not be real.", "No mode is imaginary at the wavevectors that were calculated. Between them the interpolation dips to 4i cm⁻¹ in a few modes, which is probably its own error.", "The zone's boundary is listed only where a wave doubles the cell. The softest mode there has 35% of its kinetic energy on F, 34% on Ag and 31% on Rh, and moves the atoms mostly along b.", "The displacements are unsettled and may be far off, and the sums at 50 to 200 K are less sure than the rest, since they rest on the longest waves, which the interpolation makes too soft.", "The forces are those of its calculated ferromagnetic order at 0 K.", "The dispersion's lines are in the reciprocal axes of the conventional cell, and run from Γ up to the wave that doubles the primitive cell. A point with * is interpolated, which is least sure for the lowest branches, and can make a real mode imaginary. On a superlattice under 10 Å across, a low mode with * can be off by half or more, as one was in our test of HfVGe. Here the interpolation may well make the lowest modes too soft. Without the LO–TO splitting, its longitudinal modes may be too low at ζ = 0, and any interpolated point is less sure.", "The remaining notes are on the crystal's structure and ground state.", "Without a U, the gap in r²SCAN of a compound with moments on an open d shell can be several times too narrow.", "The ground state leaves out spin–orbit coupling, which is strong on Rh, and can change or remove the moments, and with them the order and any gap."]}, "run_times": {"this_property": ["r²SCAN single point, 143 runs (spin-polarised): from 26 s (16 atoms, 192 k-points) to 9.6 min (32 atoms, 240 k-points) on 16 vCPUs, summing to 6.6 h.", "phonopy, phonon spectrum and thermal properties from given force constants (16 atoms): 2 s on 4 vCPUs (AMD EPYC).", "phonopy, phonon density of states from given force constants (16 atoms): 2 s on 4 vCPUs (AMD EPYC).", "phonopy, phonon dispersion from given force constants (16 atoms): 2 s on 4 vCPUs (AMD EPYC).", "Together these used 105 vCPU-hours."]}}